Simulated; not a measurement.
{"formula": "MnNbO3", "space_group": "P-1", "property": "lattice thermal conductivity", "of": {"temperature_K": 600}, "method": {"name": "the phonons' Boltzmann equation with three-phonon, four-phonon and isotope scattering but none by spins, and wave-like tunnelling between branches, on forces from r²SCAN+U", "program": "The DFT code, phono3py 4.13 and FourPhonon 1.3, with our own scripts for the force constants", "known_error": "In our test of r²SCAN near 300 K on 7 crystals with such strongly damped phonons, it was typically a factor of 1.4 from the measured value, and mostly too low. None of those was a metal or a magnet, or held hydrogen."}, "notes": ["The crystal is taken as perfectly ordered, and any mixing of its elements on one kind of site, as in a solid solution, would usually lower the conductivity, and greatly if their masses differ widely.", "The conductivity is a mean over directions, for the perfect lattice as it is at 0 K, whether or not that survives to this temperature.", "The force constants were fitted to the forces in 142 randomly displaced supercells, with Born charges found by perturbation theory with PBEsol+U, on the crystal as relaxed in that, with a U of 3.9 eV on Mn.", "The forces are those of the antiferromagnetic state that was calculated, at 0 K. Heat that the spins carry is left out, and so is their scattering of phonons. That scattering would lower the lattice's part, above all where the spins are disordered. In our test at 300 K, MnF₂, MnO and MnTe, and NiO and Fe₂O₃ with a U, came out at 0.7 to 1.4 times their measured conductivities, but Cr₂O₃ at 3.4 times.", "The strongest bonds set the cubic forces' share, which says little of a loosely held atom.", "The carriers' medians are weighted by the heat that each mode carries, and that of the free path needn't be the product of the other two. These medians follow whichever modes still carry the heat, so more scattering can raise them.", "Branches are counted from the lowest at each wavevector.", "The phonons' mesh has 891 wavevectors, and a listed mode's share of the heat is that of all its equivalent wavevectors together. The modes nearest Γ also stand for the longer waves that the mesh misses, so their shares, and those of the lowest frequencies, depend on the mesh.", "Tunnelling between branches is in the conductivity, and is left out of the shares of the heat and of the medians.", "The heat capacity and the diffusivity too are the vibrations' alone.", "Wavevectors q are in the reciprocal axes of the conventional cell.", "The remaining notes are on the crystal's structure and ground state.", "In our tests on oxides, the gap in r²SCAN with a U missed measured ones by 0.5 eV on average, and was about as often too wide as too narrow.", "r²SCAN+U can choose the wrong magnetic order, or give one to a crystal that really has none."], "caution": "Some of these results are doubtful; see the notes after them.", "values": {"conductivity_W_per_m_K": 3.5, "conductivity_by_axis_W_per_m_K": {"a": 3.6, "b": 3.7, "c": 3.1}, "principal_conductivities_W_per_m_K": [3.0, 3.5, 3.8], "isotopically_pure_conductivity_W_per_m_K": 3.5, "conductivity_in_100_nm_grains_W_per_m_K": 2.8, "conductivity_by_axis_within_one_100_nm_grain_W_per_m_K": {"a": 3.0, "b": 3.0, "c": 2.5}, "frequency_below_which_heat_is_carried_in_100_nm_grains_cm-1": {"50%": 84, "90%": 295}, "percent_of_heat_by_the_lowest_three_branches_in_100_nm_grains": 73, "lattice_thermal_diffusivity_mm2_per_s": 1.0, "isochoric_heat_capacity_MJ_per_m3_K": 3.3, "heat_carriers": {"median_free_path_nm": 17, "median_speed_km_per_s": 3.3, "median_lifetime_ps": 4.1, "percent_of_heat_capacity_that_carries_half_the_heat": 0.64}, "frequency_below_which_heat_is_carried_cm-1": {"50%": 70, "90%": 231}, "percent_of_heat_by_frequency_cm-1": {"0 to 50": 31, "50 to 100": 40, "100 to 150": 11, "150 to 200": 6, "200 to 250": 3, "250 to 300": 2, "300 to 350": 1, "350 to 400": 1, "400 to 450": 1, "over 450": 5}, "percent_of_heat_by_branch": {"1": 19, "2": 34, "3": 26, "4": 2, "5": 2, "6": 2, "7 to 30": 15}, "modes_that_carry_the_most_heat": [{"branch": 3, "at": "q = (1/11, 0, 0)", "equivalent_wavevectors": 2, "frequency_cm-1": 49, "speed_km_per_s": 7.0, "lifetime_ps": 15, "percent_of_heat": 3.3}, {"branch": 3, "at": "q = (0, 0, 1/9)", "equivalent_wavevectors": 2, "frequency_cm-1": 48, "speed_km_per_s": 6.4, "lifetime_ps": 16, "percent_of_heat": 3.2}, {"branch": 3, "at": "q = (0, 1/9, 0)", "equivalent_wavevectors": 2, "frequency_cm-1": 61, "speed_km_per_s": 7.2, "lifetime_ps": 11, "percent_of_heat": 3.0}, {"branch": 2, "at": "q = (1/11, 1/9, 0)", "equivalent_wavevectors": 2, "frequency_cm-1": 33, "speed_km_per_s": 3.8, "lifetime_ps": 30, "percent_of_heat": 2.0}, {"branch": 3, "at": "q = (1/11, 1/9, 1/9)", "equivalent_wavevectors": 2, "frequency_cm-1": 55, "speed_km_per_s": 6.5, "lifetime_ps": 8.3, "percent_of_heat": 1.8}, {"branch": 2, "at": "q = (1/11, 0, 1/9)", "equivalent_wavevectors": 2, "frequency_cm-1": 34, "speed_km_per_s": 3.8, "lifetime_ps": 26, "percent_of_heat": 1.8}, {"branch": 2, "at": "q = (1/11, 1/9, 1/9)", "equivalent_wavevectors": 2, "frequency_cm-1": 30, "speed_km_per_s": 3.5, "lifetime_ps": 26, "percent_of_heat": 1.6}, {"branch": 1, "at": "q = (1/11, 0, 1/9)", "equivalent_wavevectors": 2, "frequency_cm-1": 29, "speed_km_per_s": 3.3, "lifetime_ps": 28, "percent_of_heat": 1.4}], "heat_capacity_weighted_anharmonic_linewidth_percent_of_frequency": 5.4, "cubic_forces_at_classical_thermal_displacements_percent_of_harmonic": 22, "four_phonon_percent_of_heat_carrying_phonons_scattering": 12, "tunnelling_percent_of_conductivity": 15}, "structure": {"cell": {"a": 5.137, "b": 5.236, "c": 5.702, "alpha": 66.43, "beta": 64.26, "gamma": 61.34}, "sites": [["Mn", "2i", 0.1391, 0.1501, 0.0726], ["Nb", "2i", 0.3667, 0.3608, 0.4639], ["O", "2i", 0.0463, 0.4727, 0.2626], ["O", "2i", 0.2795, 0.9327, 0.7204], ["O", "2i", 0.4455, 0.7447, 0.2351]], "relaxed_in": "r²SCAN+U (U = 1.7 eV on Mn)", "starting_structure": "a calculated one from the Open Quantum Materials Database"}, "ground_state": {"method": "r²SCAN+U", "program": "dft", "energy_above_hull_meV_per_atom": 43, "magnetic_order": "antiferromagnetic"}, "notes_on_the_results": {"notes": ["The direction of the lowest principal value lies 14° from c.", "The conductivity would be 12% higher without four-phonon scattering, and unchanged in the relaxation-time approximation.", "Our own correction for the longest sound waves, which phono3py's mesh samples poorly, gives 13% of the conductivity.", "The grains' walls are taken to scatter every phonon. The conductivity in grains includes 0.53 W/(m K) of tunnelling, which was calculated again with the walls' scattering added to the modes' widths. The values by axis within one grain include tunnelling.", "Tunnelling isn't calculated again for the mean values without four-phonon scattering and with one isotope of each element, but is held at 0.53 W/(m K).", "By the fitted force constants, the lowest optical mode at Γ is 157 cm⁻¹, moving the atoms mostly along c, with 83% of its kinetic energy on Mn and 14% on Nb; and the lowest mode of the waves that double the cell, at q = (0, 0, 1/2), is 74 cm⁻¹, moving the atoms mostly along b, with 64% of its kinetic energy on Nb, 23% on O and 14% on Mn. A mode can be low because its atoms are heavy, so these shares needn't show which atom is held most loosely.", "At 600 K its phonons are strongly damped. Heat then also shifts their frequencies, which is left out, and can change the value by a third or more.", "A separate calculation of its harmonic spectrum, by frozen waves, found no imaginary mode at its own wavevectors.", "The remaining notes are on the crystal's structure and ground state.", "The crystal's relaxation began in space group R-3 with 10 atoms in the primitive cell, and didn't keep that symmetry."]}, "run_times": {"this_property": ["Drawing of randomly displaced supercells: 3 s on 4 vCPUs (AMD EPYC).", "r²SCAN+U single point, 144 runs (spin-polarised): from 9 s (30 atoms, 18 k-points) to 37 s (50 atoms, 16 k-points) on 16 vCPUs, summing to 46 min.", "r²SCAN+U single point, 2 runs (30 atoms, 12 k-points, spin-polarised): 31 s each on 4 vCPUs (AMD EPYC).", "PBEsol+U single point (10 atoms, 100 k-points, spin-polarised): 16 s on 4 vCPUs (AMD EPYC).", "PBEsol+U single point, 2 runs (10 atoms, spin-polarised): 17 s (384 k-points) and 17 s (392 k-points) on 16 vCPUs (AMD EPYC).", "PBEsol+U relaxation (10 atoms, 180 k-points, spin-polarised, 8 steps): 23 s on 16 vCPUs (AMD EPYC).", "PBEsol+U single point with band energies, 3 runs (10 atoms, 392 k-points, spin-polarised): from 14 s (bands at 15 k-points) to 31 s (bands at 546 k-points) on 16 vCPUs (AMD EPYC), summing to 68 s.", "PBEsol+U DFPT permittivity and Born charges with their ground state (10 atoms, 392 k-points, further k-points of its own for the field's response, spin-polarised): 2.5 min on 16 vCPUs (AMD EPYC).", "phono3py and FourPhonon, phonon Boltzmann transport with three-phonon scattering and randomly sampled four-phonon processes, after a fit of force constants to given forces (10 atoms, 891 three-phonon q-points): 11 min on 16 vCPUs (AMD EPYC).", "Together these used 16 vCPU-hours."]}}